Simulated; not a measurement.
{"formula": "Y6CoSb2", "space_group": "P-62m", "property": "magnetic moments under pressure", "method": {"name": "r²SCAN+rVV10, from cells of slightly less and more volume with the shape and atoms relaxed, at 0 K", "program": "dft", "known_error": "In our tests of r²SCAN on three strongly magnetic metals, the net moment's fall with pressure was within 12% of the measured one in two of them, but three times too small in YFe₂, and in 29 crystals whose d ln m/d ln V was 1 or more, another meta-GGA found no magnetic order in half, and typically differed by a factor of two in the rest."}, "notes": ["The values leave out spin–orbit coupling.", "The remaining notes are on the crystal's structure and ground state.", "r²SCAN puts the magnetic metals Cr, Fe and Co too low in energy beside many of their compounds, so one that has been made can seem unstable, most of all where that element is among its competing phases.", "r²SCAN+rVV10 can give a metal moments that are too large, or that the real one lacks, and can choose the wrong order."], "structure": {"cell": {"a": 8.227, "c": 4.12}, "sites": [["Y", "3f", 0.4017, 0, 0], ["Y", "3g", 0.7612, 0, 0.5], ["Co", "1a", 0, 0, 0], ["Sb", "2d", "1/3", "2/3", 0.5]], "relaxed_in": "r²SCAN+rVV10", "starting_structure": "a calculated one from the Open Quantum Materials Database"}, "values": {"log_moment_slope_with_log_volume": 0.49, "hydrostatic_bulk_modulus_GPa": 64.0}, "ground_state": {"method": "r²SCAN+rVV10", "program": "dft", "energy_above_hull_meV_per_atom": 19, "magnetic_order": "ferromagnetic"}, "notes_on_the_results": {"notes": ["With 2% less and more volume (steps of 0.02 in ln V), and the shape and atoms relaxed, in the same magnetic order, the pressure changes by +1.33 and −1.23 GPa, which is a bulk modulus of 64.0 GPa. Each 1% of volume changes a by 0.29% and c by 0.41%.", "The integral of the spin density's size, which is 0.57 μB per atom, changes by −1.03% when squeezed and by +0.92% when stretched, so d ln m/d ln V is 0.49. The net moment changes by −0.007 and +0.003 μB per formula unit."]}, "run_times": {"this_property": ["r²SCAN+rVV10 relaxation in a fixed cell, 5 runs (9 atoms, 432 k-points, spin-polarised, 2 steps): 30 to 39 s each on 16 vCPUs (AMD EPYC), summing to 2.8 min."]}}